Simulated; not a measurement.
{"formula": "CuAlTeSe", "space_group": "I2_12_12_1", "property": "Seebeck coefficient against doping and temperature", "of": {"carriers": "electrons"}, "method": {"name": "Boltzmann equation at a constant relaxation time, on HSE06's bands with spin–orbit coupling, as our own script fitted them to its levels and r²SCAN's", "program": "The DFT code and BoltzTraP2 26.3.1", "known_error": "In our only tests with gaps over 1 eV in r²SCAN, on three oxides and TiCoSb, whose gaps reach 2.2 eV, it fell short of all 14 measured coefficients, typically by a third."}, "notes": ["BoltzTraP2 interpolated the bands from 164 k-points that symmetry leaves distinct, and misses further points near the edges by about 2 meV.", "Each mass is that of one parabolic band with as many electrons and the same conductivity or Seebeck coefficient.", "The values without an axis are for grains of all orientations side by side.", "While one sign of carrier conducts, the coefficient depends on how the relaxation time changes with energy, and not on its length. The second set of values has scattering in proportion to the density of states, which in doped crystals missed measurements by more, nearly always falling short, and sometimes had the wrong sign.", "Doping only moves the Fermi level in the static crystal's bands, which is crude at 10²¹ per cm³. Phonon drag and polarons are left out, and whether the crystal can be so doped or so heated isn't calculated.", "The remaining notes are on the crystal's structure and ground state.", "r²SCAN puts Cu's and Ag's filled d levels too high, so such a compound's gap is typically 0.6 to 1.1 eV too narrow, and can close.", "With spin–orbit coupling a gap in r²SCAN is usually too narrow, so it needn't be nearer the real one than the gap without."], "caution": "Some of these results are doubtful; see the notes after them.", "structure": {"cell": {"a": 5.835, "b": 5.831, "c": 11.495}, "sites": [["Cu", "4c", 0, 0.25, 0.1362], ["Al", "4c", 0, 0.25, 0.6341], ["Te", "4b", 0.25, 0.0091, 0], ["Se", "4a", 0.7447, 0, 0.25]], "relaxed_in": "r²SCAN", "starting_structure": "a calculated one from the Open Quantum Materials Database"}, "values": {"net_doping_per_cm3": [1e+18, 1e+19, 1e+20, 1e+21], "seebeck_coefficient_microvolt_per_K": {"300 K": [-282, -114, -32, null], "600 K": [-375, -190, -66, null], "900 K": [-436, -245, -105, null]}, "seebeck_coefficient_with_scattering_by_density_of_states_microvolt_per_K": {"300 K": [-229, -73, -10, null], "600 K": [-316, -135, -21, null], "900 K": [-369, -180, -35, null]}, "seebeck_coefficient_by_axis_microvolt_per_K": {"a": {"300 K": [-283, -115, -33, null], "600 K": [-377, -191, -68, null], "900 K": [-438, -247, -107, null]}, "b": {"300 K": [-282, -114, -33, null], "600 K": [-376, -191, -67, null], "900 K": [-437, -247, -107, null]}, "c": {"300 K": [-280, -112, -30, null], "600 K": [-372, -187, -63, null], "900 K": [-432, -241, -101, null]}}, "conductivity_over_relaxation_time_1e18_per_ohm_m_s": {"300 K": [0.14, 1.3, 9.6, null], "600 K": [0.13, 1.2, 9.3, null], "900 K": [0.11, 1.1, 9.0, null]}, "conductivity_over_relaxation_time_by_axis_1e18_per_ohm_m_s": {"a": {"300 K": [0.13, 1.3, 9.6, null], "600 K": [0.12, 1.2, 9.4, null], "900 K": [0.11, 1.1, 9.0, null]}, "b": {"300 K": [0.14, 1.3, 9.9, null], "600 K": [0.13, 1.2, 9.7, null], "900 K": [0.12, 1.1, 9.3, null]}, "c": {"300 K": [0.14, 1.3, 9.3, null], "600 K": [0.13, 1.2, 9.0, null], "900 K": [0.12, 1.1, 8.6, null]}}, "undoped_seebeck_coefficient_microvolt_per_K": {"900 K": -542}, "undoped_seebeck_coefficient_with_scattering_by_density_of_states_microvolt_per_K": {"900 K": -939}, "undoped_seebeck_coefficient_by_axis_microvolt_per_K": {"a": {"900 K": -527}, "b": {"900 K": -528}, "c": {"900 K": -573}}, "undoped_conductivity_over_relaxation_time_1e18_per_ohm_m_s": {"900 K": 0.00011}, "undoped_conductivity_over_relaxation_time_by_axis_1e18_per_ohm_m_s": {"a": {"900 K": 0.00011}, "b": {"900 K": 0.00011}, "c": {"900 K": 0.00011}}, "undoped_carriers_of_each_sign_per_cm3": {"900 K": 730000000000000.0}, "fermi_level_above_the_conduction_band_bottom_eV": {"300 K": [-0.02, 0.08, 0.33, null], "600 K": [-0.09, 0.05, 0.32, null], "900 K": [-0.2, 0.0, 0.29, null]}, "conductivity_mass_in_electron_masses": {"300 K": [0.2, 0.22, 0.29, null], "600 K": [0.22, 0.23, 0.3, null], "900 K": [0.25, 0.25, 0.31, null]}, "seebeck_mass_in_electron_masses": {"300 K": [0.19, 0.2, 0.23, null], "600 K": [0.2, 0.2, 0.24, null], "900 K": [0.21, 0.22, 0.27, null]}, "highest_power_factor_over_relaxation_time_1e10_W_per_m_K2_s": {"300 K": 1.7, "600 K": 6.0, "900 K": 16}, "doping_at_that_power_factor_per_cm3": {"300 K": 7e+18, "600 K": 2e+20, "900 K": 3e+20}, "seebeck_coefficient_at_that_power_factor_microvolt_per_K": {"300 K": -135, "600 K": -57, "900 K": -89}, "with_a_coefficient_of_at_least_100_microvolt_per_K": {"highest_power_factor_over_relaxation_time_1e10_W_per_m_K2_s": {"600 K": 4.7, "900 K": 10}, "doping_at_that_power_factor_per_cm3": {"600 K": 2e+19, "900 K": 1e+20}, "seebeck_coefficient_at_that_power_factor_microvolt_per_K": {"600 K": -133, "900 K": -101}}, "gap_of_these_bands_eV": 1.7}, "ground_state": {"method": "r²SCAN", "program": "dft", "energy_above_hull_meV_per_atom": 26, "magnetic_order": "none"}, "notes_on_the_results": {"notes": ["The bands are r²SCAN's, corrected by a fit to HSE06's own levels at 47 k-points. Near the edges the fit misses a point that is left out of it by about 6 meV, on average.", "The bands have a gap of 1.70 eV, against a gap of 1.11 eV in r²SCAN with spin–orbit coupling.", "Within 0.3 eV of their bottom, the conduction bands have minima at Γ (one valley).", "The undoped values hang on the gap, and the coefficient above all on the assumption that electrons and holes have the same relaxation time. At 900 K they hold only for a perfect crystal, since a real one's defects can outnumber so few carriers. At 900 K the coefficient can be tens of μV/K off, since the sums count no state over 18 kT from the Fermi level. At 300 and 600 K the gap is too wide for the sums to give them.", "A null Seebeck coefficient at one doping is where the Fermi level would lie over 0.5 eV beyond the gap, which wasn't calculated.", "The highest power factor is sought among the dopings of 10¹⁷ to 10²¹ per cm³ that give the coefficient the carriers' own sign, and leave the Fermi level within 0.5 eV of the gap. At 600 and 900 K it is still rising at one of those limits. At 600 and 900 K its coefficient is under 100 μV/K in size, so the carriers' own conduction of heat would leave a poor thermoelectric."]}, "run_times": {"this_property": ["r²SCAN+SOC single point with band energies, 3 runs (8 atoms, 48 k-points): from 18 s (bands at 40 k-points) to 32 s (bands at 102 k-points) on 16 vCPUs (AMD EPYC), summing to 70 s.", "r²SCAN+SOC single point with band energies, 4 runs (8 atoms, 48 k-points): from 16 s (bands at 6 k-points) to 34 s (bands at 4 k-points) on 4 vCPUs, summing to 1.7 min.", "Gaussian-process model of a hybrid's correction to the bands, 3 runs: 1 to 2 s each on 4 vCPUs (Intel Xeon), summing to 5 s.", "HSE06+SOC single point with band energies, 2 runs (8 atoms, 16 k-points, light settings): 2.5 min (bands at 23 k-points) and 2.7 min (bands at 18 k-points) on 16 vCPUs (AMD EPYC).", "BoltzTraP2, band interpolation and Boltzmann transport (8 atoms, 12 bands, 164 irreducible k-points): 11 s on 4 vCPUs (Intel Xeon).", "BoltzTraP2, band interpolation and search for valleys (8 atoms, 12 bands, 164 irreducible k-points): 8 s on 4 vCPUs (Intel Xeon).", "Together these used 1.8 vCPU-hours."]}}